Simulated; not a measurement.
{"formula": "C10H10Br2CdN2", "space_group": "Pnnm", "property": "band gap", "method": {"name": "HSE06, without phonons or spin–orbit coupling, but for the values that name the coupling", "program": "dft", "known_error": "In our tests on 150 semiconductors to which it gave 1 to 4 eV, HSE06 missed the measured gap by 0.3 eV on average, and was up to about 1 eV too narrow in ionic ones."}, "notes": ["HSE06's band edges were sought on its k-mesh, at points where the ground state's bands lie at or near their edges, and where its own levels pointed to a narrower gap. So a place that symmetry doesn't fix is usually taken from those bands, and is only rough.", "Coordinates of k are in the reciprocal axes of the conventional cell."], "values": {"band_gap_eV": 3.99, "gap_type": "indirect", "valence_top_at": "zone-boundary point k = (0.5, 0, 0)", "conduction_bottom_at": "zone-boundary point k = (0.5, 0.5, 0.5)", "least_direct_gap_eV": 4.41, "least_direct_gap_at": "near k = (0.13, 0.07, 0.47)", "band_gap_with_spin_orbit_eV": 3.96}, "structure": {"cell": {"a": 8.423, "b": 18.339, "c": 3.899}, "sites": [["N", "4g", 0.1809, 0.0956, 0], ["H", "4g", -0.001, 0.1701, 0], ["H", "4g", 0.1808, 0.2789, 0], ["H", "4g", 0.3741, 0.0273, 0], ["H", "4g", 0.4272, 0.8717, 0], ["H", "4g", 0.4718, 0.2574, 0], ["Cd", "2a", 0, 0, 0], ["C", "4g", 0.1271, 0.1642, 0], ["C", "4g", 0.2278, 0.2239, 0], ["C", "4g", 0.3375, 0.0839, 0], ["C", "4g", 0.3905, 0.2117, 0], ["C", "4g", 0.4469, 0.1405, 0], ["Br", "4g", 0.3202, 0.4281, 0]], "relaxed_in": "r²SCAN+rVV10", "starting_structure": "a measured one from the Crystallography Open Database"}, "ground_state": {"method": "r²SCAN+rVV10", "program": "dft", "energy_above_hull_meV_per_atom": 186, "band_gap_eV": 3.15, "magnetic_order": "none"}, "notes_on_the_results": {"notes": ["The gap with spin–orbit coupling is HSE06's, less the 0.03 eV that the coupling takes from the gap in r²SCAN on this structure."]}, "run_times": {"this_property": ["HSE06 single point with band energies (50 atoms, 15 k-points, bands at 8 k-points): 48 s on 16 vCPUs (AMD EPYC).", "r²SCAN single point (50 atoms, 16 k-points): 18 s on 4 vCPUs (AMD EPYC).", "r²SCAN single point (50 atoms, 64 k-points): 12 s on 16 vCPUs (AMD EPYC).", "r²SCAN single point with band energies, 6 runs (50 atoms, 16 k-points): from 10 s (bands at 15 k-points) to 17 s (bands at 42 k-points) on 16 vCPUs (AMD EPYC), summing to 81 s.", "r²SCAN+SOC single point with band energies (50 atoms, 16 k-points, with a search for the band edges over many further k-points): 26 s on 16 vCPUs (AMD EPYC).", "Together these used 46 vCPU-minutes.", "Of these, the runs added for a study of the band edges with spin–orbit coupling (methods run: r²SCAN, r²SCAN+SOC) used 33 vCPU-minutes.", "A calculation may also rest on runs that weren't added for it."]}}